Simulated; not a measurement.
{"step": "CH3NH* → CH3* + NH*", "face": "NiSi(111)", "about": "Part of a network of reactions for the thermal atomic layer deposition of NiSi on itself. The slab was cut from the crystal at rev-vdW-DF2's lattice (a = 5.156, b = 3.364, c = 5.600 Å), and is 8.2 Å thick, with its lowest 57% of atoms held and Ni and Si outermost. In rev-vdW-DF2 it had the lowest surface energy, by only 1 to 3%, of 39 endings of 9 low-index faces that aren't polar, each in its smallest cell, at chemical potentials midway between those of the film's equilibria with its two neighbouring solids. In rev-vdW-DF2's tests of this slab with Cl, CO and an adatom, a finer k-mesh than the energies' moved an energy of adsorption by up to 0.01 eV (0.8%), a wider cell (where the site was the same) by 0.009 eV (0.7%), and more held layers by 0.03 eV (2.3%), where the percentages are of those energies' mean size.", "method": "Plane-wave PAW DFT in our DFT code. rev-vdW-DF2 made the structures and vibrations, from starts that learned potentials proposed, and r²SCAN+rVV10, optB88-vdW and RPBE are single points on those structures. optB88-vdW is close kin to rev-vdW-DF2, so their agreement shows little, and RPBE has no dispersion, so it binds large fragments too weakly. A star marks what is adsorbed. Each fragment is alone in its cell on a clean face, where a film that grows is crowded and rough. Energies are electronic, with no zero-point energy unless they say so. The slab is Ni42Si48, with its lowest 51 atoms held, in a cell of 1.16 nm² by 25 Å, with a dipole correction. Its k-mesh is 2×2 shifted for structures and 3×3 shifted for energies, which are extrapolated from a Gaussian smearing of 0.2 eV. Each energy had a search for lower electronic states. rev-vdW-DF2's also tested for a magnet, and the other methods have spin only where it found one. Wavenumbers are with the slab held still, so by the reduced mass the stretch of a bond to one of its atoms is too low, by up to about half where that atom is much the lighter. Reactants and products are each at their lowest found, and apart, from runs that aren't among those timed here. Atoms count as bonded within 1.22 times the sum of their covalent radii plus 0.1 Å, and hollows of different stacking aren't told apart.", "search": "The learned potential PET-MAD began 18 scans and 40 guesses with the bonds half made, and refined the lowest, which it also tried at 24 other places. Another learned potential climbed from 32 copies of the lowest tops. DFT tried 2 of the lowest paths, and a lower one may exist. Moves between sites and conformers are taken to be faster than the step. One calculator jumped between all these structures, which is the likely cause of any warning on its trajectory's energy.", "known_errors": ["Against 15 barriers of small molecules on Ru, Rh, Ir and NiAl, derived from measurements (three are those of functionals that match molecular beams, one of them RPBE), the mean absolute error was 0.41 eV (46% of the mean size) in rev-vdW-DF2, 0.50 (55%) in r²SCAN+rVV10, 0.35 (39%) in optB88-vdW and 0.16 (18%) in RPBE. On average rev-vdW-DF2 put the 7 from the gas 0.56 eV (77%) too low, the 5 splittings on the surface 0.29 eV (31%) too low and the 3 recombinations 0.28 eV (22%) too high. In rev-vdW-DF2, 29 differences between them of over 0.2 eV (0.87 on average) were 58% off, and 86% had the right sign. So rev-vdW-DF2 missed our pass mark (0.2 eV and 25%, with differences under 50% off and 85% right in sign). RPBE met it. Trends between faces are barely tested. No measured case had a halogen, a precursor or a large ligand, or was on Mo or a silicide.", "A random 162 steps were searched again on PET-MAD alone, about three times as hard and from another seed. In rev-vdW-DF2 its top was over 0.1 eV lower (about 14% of a typical barrier) in 24, and that much higher in 11. Only 10 of the lower ones were converged saddles that lead to the products, and those were at most 0.5 eV lower.", "As a test of the program alone, VASP made r²SCAN+rVV10 single points on the same structures for 1099 steps of smaller fragments without spin. Its barriers differed from our DFT code's by a mean 0.004 eV (0.6% of their mean size), and by at most 0.03."], "outcome": "The top is a saddle that was converged on DFT's forces, with a negative curvature along its mode. DFT relaxations from its two sides gave the structures before and after it. Those could stop at 0.05 eV/Å, so either may be a shelf and no true minimum.", "top_above_the_reactants_eV": {"rev-vdW-DF2": 1.96, "r²SCAN+rVV10": 2.11, "optB88-vdW": 1.96, "RPBE": 2.12, "range": "0.16 eV, 8% of their mean size (0.15 eV without RPBE)"}, "reaction_energy_eV": {"rev-vdW-DF2": -0.91, "r²SCAN+rVV10": -1.08, "optB88-vdW": -0.93, "RPBE": -0.77, "range": "0.31 eV, 34% of their mean size (0.17 eV without RPBE)", "signs": "agree"}, "rates": {"about": "By transition-state theory, at kT/h over the highest in free energy of the top and the two sides, with no tunnelling, diffusion or count of equivalent paths. Where two fragments meet, a constant is per site, and is to be multiplied by both coverages. The adsorbate's atoms vibrate harmonically on a rigid slab, with imaginary modes and those under 50 cm⁻¹ raised to that, which understates the entropy of what is loosely bound.", "°C": [200, 300, 400], "forward": {"rev-vdW-DF2_zero_point_change_to_the_top_eV": -0.12, "rev-vdW-DF2_prefactor_over_the_top_at_300_°C_per_s": "2.7e+12", "log10_rate_constant_per_s": {"rev-vdW-DF2": [-7.3, -3.8, -1.3], "r²SCAN+rVV10": [-8.9, -5.1, -2.5], "optB88-vdW": [-7.2, -3.7, -1.3], "RPBE": [-9.0, -5.2, -2.5], "range": [1.8, 1.5, 1.2], "range_without_RPBE": [1.7, 1.4, 1.2]}}, "backward": {"rev-vdW-DF2_zero_point_change_to_the_top_eV": -0.04, "rev-vdW-DF2_prefactor_over_the_top_at_300_°C_per_s": "1.2e+13", "log10_rate_constant_per_s": {"rev-vdW-DF2": [-17.2, -11.9, -8.1], "r²SCAN+rVV10": [-20.6, -14.7, -10.5], "optB88-vdW": [-17.3, -11.9, -8.2], "RPBE": [-17.4, -12.0, -8.2], "range": [3.4, 2.8, 2.4], "range_without_RPBE": [3.4, 2.8, 2.4]}}}, "in_rev-vdW-DF2": {"apart": {"CH3NH*": "N to 1 Si", "CH3*": "C to 1 Si", "NH*": "N to 2 Si"}, "along_the_path": {"before": {"eV_against_the_top_on_the_structures_mesh": -1.78, "parting_C1–N5_Å": 1.49, "bonded": "N to 2 Si"}, "top": {"eV_against_the_top_on_the_structures_mesh": 0.0, "parting_C1–N5_Å": 2.25, "bonded": "N to 2 Si"}, "after": {"eV_against_the_top_on_the_structures_mesh": -2.82, "parting_C1–N5_Å": 3.29, "bonded": "C to 1 Si; N to 2 Si"}}, "at_the_top": {"bonds_to_the_slab_Å": {"N5–Si(s)": [1.82, 1.83]}, "own_bonds_Å": {"C1–H2": 1.09, "C1–H3": 1.09, "C1–H4": 1.09, "N5–H6": 1.03}, "bader_charge_e": -1.21, "bader_charges_e": {"C1": -0.07, "H2": 0.06, "H3": 0.04, "H4": 0.05, "N5": -1.65, "H6": 0.37}, "work_function_eV": {"clean": 4.92, "with_it": 4.4}, "largest_move_of_a_slab_atom_Å": 0.18, "wavenumbers_cm-1": "524i 76 96 159 235 466 486 571 669 769 966 1000 1359 1390 2999 3132 3166 3351", "structure_Å": "C1 0.00 0.00 2.40; H2 0.94 -0.48 2.67; H3 -0.87 -0.31 2.98; H4 0.03 1.07 2.19; N5 -1.11 -1.29 0.92; H6 -1.74 -1.71 1.61; Si(s) -1.87 -0.19 -0.31; Si(s) -0.13 -2.34 -0.21"}}, "run_times": ["a search for a fragment's poses with the learned potential PET-MAD (96 atoms): 251 s on 16 vCPUs (AMD EPYC).", "a search for a step's saddles with the learned potential PET-MAD (96 atoms): 1,917 s on 16 vCPUs (AMD EPYC).", "rev-vdW-DF2 search for a saddle and its ends in our DFT code, with the learned potential PET-MAD choosing the steps, 2 runs (96 atoms): 582 to 632 s each on 16 vCPUs (AMD EPYC).", "rev-vdW-DF2 relaxation of a slab in our DFT code (90 atoms): 40 s on 16 vCPUs (AMD EPYC).", "rev-vdW-DF2 single point on a slab in our DFT code, with a search for lower electronic states, 3 runs (90 to 96 atoms): 27 to 467 s each on 16 vCPUs (AMD EPYC).", "r²SCAN+rVV10 single point on a slab in our DFT code, with a search for lower electronic states, 2 runs (90 to 96 atoms): 126 to 219 s each on 16 vCPUs (AMD EPYC).", "optB88-vdW single point on a slab in our DFT code, with a search for lower electronic states, 2 runs (90 to 96 atoms): 44 to 71 s each on 16 vCPUs (AMD EPYC).", "RPBE single point on a slab in our DFT code, with a search for lower electronic states, 2 runs (90 to 96 atoms): 29 to 58 s each on 16 vCPUs (AMD EPYC).", "searches for saddles and their ends with a learned potential, and not DFT (96 atoms): 39 s on one shared H100.", "rev-vdW-DF2 force constants of an adsorbate by finite differences in our DFT code (96 atoms): 936 s on 16 vCPUs (AMD EPYC)."]}